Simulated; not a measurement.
{"formula": "Zr3Rh2IrZn3", "space_group": "P-62m", "property": "relaxed structure and formation energy", "method": {"name": "r²SCAN", "program": "dft", "known_error": "On alloys and other crystals with few anions or none in our tests, it missed measured formation enthalpies by 0.05 eV per atom and volumes by 1.5% on average. Its competing phases and elements may have used any of our builds. Put on one zero, their energies agreed within 0.13 meV per atom in nine of ten, but about one magnetic run in fifty ended in another state."}, "notes": ["A learned potential took the relaxation's first steps, and DFT finished it. No distortion of lower symmetry was looked for, except any that an order of spins or orbitals brings, so the crystal may be unstable against one.", "The values with spin–orbit coupling rest on a further run, with no atom moved. All the others leave it out.", "The hull is built from a list of measured and predicted phases of these elements, in the same method. Most of those were relaxed by a learned potential and then loosely by DFT, which in a few left the potential's cell as it was.", "In our tests the cohesive energies of 22 transition metals missed by 0.4 eV per atom on average, and a compound carries its elements' errors in proportion.", "The states at the Fermi level are averaged over about 0.1 eV.", "The formation energy is relative to ω-Zr (lower in r²SCAN than its usual form), fcc Rh, fcc Ir and hcp Zn.", "Our list of phases has no other structure of this formula, so none was compared."], "values": {"formation_energy_eV_per_atom": -0.663, "energy_above_hull_meV_per_atom": 97, "cohesive_energy_eV_per_atom": 5.05, "band_gap_eV": 0.0, "states_at_fermi_level_per_eV_per_atom": 0.69, "unenhanced_sommerfeld_coefficient_mJ_per_K2_per_mol_of_atoms": 1.62, "density_g_per_cm3": 9.5, "volume_Å3_per_atom": 16.85, "magnetic_order": "none", "formation_energy_with_spin_orbit_eV_per_atom": -0.661, "band_gap_with_spin_orbit_eV": 0.0, "states_at_fermi_level_with_spin_orbit_per_eV_per_atom": 0.68, "dimensions_of_bonding": 3, "is_polar": false, "nearest_neighbours_Å": {"Ir–Zn": 2.57, "Rh–Zn": 2.64, "Zr–Rh": 2.78}, "neighbours": {"Zr": "4 Rh at 2.78 Å, 1 Ir at 2.82 Å, 6 Zn (2 at 2.95 and 4 at 3.04 Å) and 2 Zr at 3.47 Å", "Rh": "3 Zn at 2.64 Å and 6 Zr at 2.78 Å", "Ir": "6 Zn at 2.57 Å and 3 Zr at 2.82 Å", "Zn": "2 Ir at 2.57 Å, 2 Rh at 2.64 Å and 6 Zr (2 at 2.95 and 4 at 3.04 Å)"}, "shortest_distances_of_other_pairs_Å": {"Zn–Zn": 3.28, "Rh–Rh": 3.47, "Ir–Ir": 3.47}, "lowest_mixture_of_other_formulas": [{"formula": "ZrRhZn", "space_group": "Cmcm", "share_of_atoms": 0.667, "formation_energy_eV_per_atom": -0.735, "structure_is_from": "Alexandria"}, {"formula": "ZrIrZn", "space_group": "Cmcm", "share_of_atoms": 0.333, "formation_energy_eV_per_atom": -0.81, "structure_is_from": "Alexandria"}], "energy_above_that_mixture_meV_per_atom": 97}, "structure": {"cell": {"a": 7.1, "c": 3.474}, "sites": [["Zr", "3f", 0.3974, 0, 0], ["Rh", "2d", "1/3", "2/3", 0.5], ["Ir", "1a", 0, 0, 0], ["Zn", "3g", 0.7336, 0, 0.5]], "relaxed_in": "r²SCAN", "before_relaxation": {"source": "a calculated one from the Open Quantum Materials Database", "space_group": "P-62m", "cell": {"a": 7.348, "c": 3.278}, "sites": [["Zr", "3f", 0.3875, 0, 0], ["Rh", "2d", "1/3", "2/3", 0.5], ["Ir", "1a", 0, 0, 0], ["Zn", "3g", 0.7216, 0, 0.5]]}}, "notes_on_the_results": {"notes": ["No lower state came from starting with parallel or opposed spins."]}, "run_times": {"relaxation_and_ground_state": ["The learned potential PET-MAD, first guess at the structure, which DFT may not use (9 atoms): 16 s on 4 vCPUs (AMD EPYC).", "r²SCAN single point, 10 runs: from 11 s (9 atoms, 275 k-points, light settings) to 99 s (18 atoms, 150 k-points, spin-polarised, light settings) on 4 vCPUs (Intel Xeon), summing to 4.8 min.", "r²SCAN single point, 2 runs (18 atoms, spin-polarised, light settings): 32 s (198 k-points) and 35 s (216 k-points) on 16 vCPUs (AMD EPYC).", "r²SCAN relaxation, 2 runs (9 atoms): 36 s (297 k-points, 8 steps) and 90 s (300 k-points, 12 steps) on 4 vCPUs (Intel Xeon).", "r²SCAN relaxation (9 atoms, 735 k-points, 7 steps): 16 s on 16 vCPUs (AMD EPYC).", "r²SCAN single point with band energies (9 atoms, 396 k-points, bands at 158 k-points): 9 s on 16 vCPUs (AMD EPYC).", "r²SCAN single point with density of states (9 atoms, 144 k-points, 1,152-point k-mesh for the density of states): 26 s on 4 vCPUs (Intel Xeon).", "r²SCAN+SOC single point with density of states (9 atoms, 144 k-points, 1,152-point k-mesh for the density of states): 25 s on 16 vCPUs (Intel Xeon).", "Together these used 61 vCPU-minutes."]}}